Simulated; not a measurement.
{"formula": "Cd2SiO4", "space_group": "Fddd", "property": "formation and cohesive energy", "units": {"formation energy": "eV per atom", "cohesive energy": "eV per atom"}, "notes": ["These energies are for 0 K, without zero-point motion, and without spin–orbit coupling unless their method names it.", "The starting structure is a calculated one from the Materials Project, with 14 atoms in the primitive cell.", "A method without structure_from relaxed the crystal itself. Its time sums all of its runs on this crystal, with any search of magnetic orders. A method with structure_from starts from that ground state, whose runs its time leaves out, and so does one with relaxed_again_from, which then relaxes the crystal by its own method. Runs on elements and free atoms, which many crystals share, are mostly left out too. Machines differ, so like runs' times can differ severalfold. K-points are counted before symmetry."], "calculated": {"the local density approximation": [{"method": "LDA", "program": "our DFT code", "notes": ["Its PAW files were made for PBE, and in tests two programs' LDA formation energies typically differed by 0.01 eV per atom, and by 0.02 in oxides."], "values": {"formation energy": -2.105}, "vCPU_hours": 0.046, "longest_run": "Our DFT code, LDA single point with band energies (14 atoms, 63 k-points, bands at 72 k-points): 11 s on 4 vCPUs (Intel Xeon)"}], "GGAs": [{"method": "BLYP", "program": "our DFT code", "values": {"formation energy": -1.87}, "vCPU_hours": 0.05, "longest_run": "Our DFT code, BLYP relaxation (14 atoms, 63 k-points, 8 steps): 11 s on 4 vCPUs (Intel Xeon)"}, {"method": "PBE", "program": "our DFT code", "values": {"formation energy": -1.819}, "vCPU_hours": 0.047, "longest_run": "Our DFT code, PBE single point (14 atoms, 192 k-points): 11 s on 4 vCPUs (Intel Xeon)"}, {"method": "PBEsol", "program": "our DFT code", "values": {"formation energy": -1.882}, "vCPU_hours": 0.049, "longest_run": "Our DFT code, PBEsol single point with band energies (14 atoms, 63 k-points, bands at 89 k-points): 12 s on 4 vCPUs (Intel Xeon)"}, {"method": "revPBE", "program": "our DFT code", "values": {"formation energy": -1.692}, "vCPU_hours": 0.057, "longest_run": "Our DFT code, revPBE single point with band energies (14 atoms, 48 k-points, bands at 89 k-points): 14 s on 4 vCPUs (Intel Xeon)"}, {"method": "RPBE", "program": "our DFT code", "values": {"formation energy": -1.686}, "vCPU_hours": 0.057, "longest_run": "Our DFT code, RPBE single point with band energies (14 atoms, 48 k-points, bands at 57 k-points): 12 s on 4 vCPUs (Intel Xeon)"}], "GGAs with dispersion forces": [{"method": "BEEF-vdW", "program": "VASP 6.6.1", "values": {"formation energy": -1.862}}, {"method": "optB86b-vdW", "program": "VASP 6.6.1", "values": {"formation energy": -1.962}}, {"method": "optB88-vdW", "program": "VASP 6.6.1", "values": {"formation energy": -2.017}}, {"method": "PBE+D3", "program": "our DFT code", "values": {"formation energy": -1.873}, "vCPU_hours": 0.057, "longest_run": "Our DFT code, PBE+D3 single point with band energies (14 atoms, 63 k-points, bands at 89 k-points): 14 s on 4 vCPUs (Intel Xeon)"}, {"method": "rev-vdW-DF2", "program": "VASP 6.6.1", "values": {"formation energy": -1.95}}, {"method": "revPBE+D3", "program": "our DFT code", "values": {"formation energy": -1.803}, "vCPU_hours": 0.049, "longest_run": "Our DFT code, revPBE+D3 single point (14 atoms, 245 k-points): 12 s on 4 vCPUs (Intel Xeon)"}, {"method": "rVV10", "program": "VASP 6.6.1", "values": {"formation energy": -1.973}}, {"method": "vdW-DF-cx", "program": "VASP 6.6.1", "values": {"formation energy": -1.913}}, {"method": "vdW-DF2", "program": "VASP 6.6.1", "values": {"formation energy": -2.004}}, {"method": "vdW-DF3-opt2", "program": "VASP 6.6.1", "values": {"formation energy": -1.979}}], "meta-GGAs": [{"method": "LAK", "program": "VASP 6.6.1", "values": {"formation energy": -2.154}}, {"method": "MS2", "program": "VASP 6.6.1", "values": {"formation energy": -1.861}}, {"method": "revTPSS", "program": "VASP 6.6.1", "notes": ["In our tests this functional took one or more elements, which it isn't run on, to energies that seem too low by over 0.1 eV per atom. A compound could do the same."], "values": {"formation energy": -1.857}}, {"method": "r²SCAN", "program": "our DFT code", "values": {"formation energy": -2.073, "cohesive energy": 4.67}, "vCPU_hours": 0.052, "H100_GPU_hours": 0.00071, "longest_run": "Our DFT code, r²SCAN single point with band energies (14 atoms, 63 k-points, bands at 89 k-points): 16 s on 4 vCPUs (Intel Xeon 6975P-C)"}, {"method": "r²SCAN", "program": "VASP 6.6.1", "values": {"formation energy": -2.071, "cohesive energy": 4.65}}, {"method": "r²SCAN+D3", "program": "our DFT code", "values": {"formation energy": -2.101}, "vCPU_hours": 0.069, "longest_run": "Our DFT code, r²SCAN+D3 single point (14 atoms, 245 k-points): 14 s on 4 vCPUs (Intel Xeon)"}, {"method": "r²SCAN+D4", "program": "our DFT code", "values": {"formation energy": -2.115}, "vCPU_hours": 0.064, "longest_run": "Our DFT code, r²SCAN+D4 single point (14 atoms, 245 k-points): 14 s on 4 vCPUs (Intel Xeon)"}, {"method": "r²SCAN+rVV10", "program": "our DFT code", "values": {"formation energy": -2.118, "cohesive energy": 4.81}, "vCPU_hours": 0.086, "longest_run": "Our DFT code, r²SCAN+rVV10 single point (14 atoms, 245 k-points): 9 s on 4 vCPUs (AMD EPYC)"}, {"method": "SCAN", "program": "VASP 6.6.1", "values": {"formation energy": -2.068}}], "hybrid functionals": [{"method": "B3LYP", "program": "our DFT code", "values": {"formation energy": -2.0}, "vCPU_hours": 0.3, "H100_GPU_hours": 0.00071, "longest_run": "Our DFT code, B3LYP relaxation (14 atoms, 32 k-points, 6 steps): 31 s on 16 vCPUs (AMD EPYC)"}, {"method": "HSE06", "program": "our DFT code", "values": {"formation energy": -1.914}, "vCPU_hours": 0.31, "H100_GPU_hours": 0.00071, "longest_run": "Our DFT code, HSE06 relaxation (14 atoms, 32 k-points, 5 steps): 38 s on 16 vCPUs (Intel Xeon)"}, {"method": "HSE06+D3", "program": "our DFT code", "values": {"formation energy": -1.955}, "vCPU_hours": 0.3, "longest_run": "Our DFT code, HSE06+D3 relaxation (14 atoms, 32 k-points, 5 steps): 36 s on 16 vCPUs (Intel Xeon)"}, {"method": "HSEsol", "program": "our DFT code", "values": {"formation energy": -1.973}, "vCPU_hours": 0.84, "H100_GPU_hours": 0.00071, "longest_run": "Our DFT code, HSEsol relaxation (14 atoms, 32 k-points, 6 steps): 2.1 min on 16 vCPUs (Intel Xeon)"}, {"method": "PBE0", "program": "our DFT code", "values": {"formation energy": -1.926}, "vCPU_hours": 0.45, "H100_GPU_hours": 0.00071, "longest_run": "Our DFT code, PBE0 relaxation (14 atoms, 32 k-points, 5 steps): 57 s on 16 vCPUs (Intel Xeon)"}, {"method": "r²SCAN0", "program": "our DFT code", "values": {"formation energy": -2.109}, "vCPU_hours": 0.42, "H100_GPU_hours": 0.00071, "longest_run": "Our DFT code, r²SCAN0 relaxation (14 atoms, 32 k-points, 7 steps): 65 s on 16 vCPUs (Intel Xeon)"}, {"method": "r²SCANh", "program": "our DFT code", "values": {"formation energy": -2.088}, "vCPU_hours": 0.24, "H100_GPU_hours": 0.00071, "longest_run": "Our DFT code, r²SCANh relaxation (14 atoms, 32 k-points, 5 steps): 26 s on 16 vCPUs (AMD EPYC)"}]}, "without_a_value": [{"methods": ["AM05 in VASP"], "why": "It ran, and gave no value of this that we count. Its report says: Elemental O couldn't be calculated in AM05, so there is no formation energy."}, {"methods": ["OFR2 in VASP"], "why": "Our set-up doesn't run it."}]}